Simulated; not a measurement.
{"formula": "ScTi2N3", "space_group": "Immm", "property": "Raman spectrum", "method": {"name": "harmonic modes at Γ, from force constants by perturbation theory in r²SCAN", "program": "The DFT code, with our own scripts for the modes and their symmetries", "known_error": "In our tests on 8 metals, half of 23 measured Raman lines were met within 2.1%, but three were 13 to 15% off."}, "notes": ["Only a few kinds of bond are examined in naming a mode's motion, so it may also stretch others.", "The lines' areas aren't calculated.", "The k-points can move a metal's low modes far: in our tests a denser mesh raised one by half in one metal, and made a large imaginary one real in another."], "caution": "Some of these results are doubtful; see the notes after them.", "values": {"lines_allowed_by_symmetry": 6, "strongest_line_cm-1": null, "strongest_line_percent_of_area": null, "strongest_line_efficiency_1e-9_per_cm_per_sr": null, "total_efficiency_1e-9_per_cm_per_sr": null, "lines": [{"frequency_cm-1": 216, "symmetry": "B2g", "kinetic_energy_and_motion": "Ti 100%"}, {"frequency_cm-1": 265, "symmetry": "B3g", "kinetic_energy_and_motion": "Ti 100%"}, {"frequency_cm-1": 301, "symmetry": "Ag", "kinetic_energy_and_motion": "Ti 100%"}, {"frequency_cm-1": 497, "symmetry": "B3g", "kinetic_energy_and_motion": "N 100%; stretches Ti–N"}, {"frequency_cm-1": 540, "symmetry": "B2g", "kinetic_energy_and_motion": "N 100%"}, {"frequency_cm-1": 586, "symmetry": "Ag", "kinetic_energy_and_motion": "N 100%; stretches Sc–N and Ti–N"}], "optical_modes_by_where_symmetry_allows_them": {"Raman": "2Ag + 2B2g + 2B3g", "infrared": "3B1u + 3B2u + 3B3u"}}, "structure": {"cell": {"a": 3.044, "b": 4.321, "c": 9.139}, "sites": [["Sc", "2a", 0, 0, 0], ["Ti", "4i", 0, 0, 0.3344], ["N", "2d", 0.5, 0, 0.5], ["N", "4j", 0.5, 0, 0.1728]], "relaxed_in": "r²SCAN", "starting_structure": "a calculated one from the Alexandria database"}, "ground_state": {"method": "r²SCAN", "program": "dft", "energy_above_hull_meV_per_atom": 18, "magnetic_order": "none"}, "notes_on_the_results": {"notes": ["In r²SCAN the crystal has no gap, so any laser would be in resonance.", "A separate calculation of its harmonic spectrum, by frozen waves, found no imaginary mode at its own wavevectors."]}, "run_times": {"this_property": ["r²SCAN DFPT Γ-point phonons with their ground state (6 atoms, 1,536 k-points): 3.0 min on 16 vCPUs (AMD EPYC)."]}}